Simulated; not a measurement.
{"formula": "TlMn2SbCl8", "space_group": "C2/m", "property": "orbital make-up of the electronic states", "method": {"name": "r²SCAN+U+rVV10 (U = 1.7 eV on Mn), with Löwdin's projections of the states", "program": "our DFT code", "known_error": "In our tests on eleven compounds of Cr to Ni, VASP's U, which acts on other orbitals than our DFT code's, gave the d states 1 to 9 points more of the valence edge, in one made the lowest empty state another band's, and moved the d states' centre up by up to 0.4 eV and the anion's p down by up to 0.6 in the five where those were compared, while another choice of orbitals often changes a share by 10 to 60% of itself."}, "notes": ["Our DFT code projects the states on free atoms' orbitals, made orthogonal by Löwdin's method, and our own script averages over energy, so counts and shares are approximate.", "A shell's centre is the mean energy of the middle 80% of its filled states, over all its element's atoms, and its marks are the means around their 10% and 90% points. Its count includes its share of the bonds, so a formally empty shell has one too.", "Energies are from the valence-band top, and states are counted down to −12 eV, or −17 for Tl 6s, Tl 6p, Sb 5s, Sb 5p and Cl 3p. A shell may have gaps between its marks, so its centre is a mean and needn't be a level. Weight in a distant band can pull a mark far out, and the centre too.", "The U lowers the filled states of the shell that it acts on and raises the empty ones, so these figures depend on its size.", "The shares of the highest filled and the lowest empty state are means over any states that are degenerate with them. Those within 0.3 eV can differ, since a flatter band nearby can outweigh that state.", "The rest of the states lies in shells that aren't named, such as most elements' outer s, or in no orbital, as between the atoms. Most metals' empty p shells aren't projected on, so their neighbours' counts and shares take in part of that weight.", "These states are calculated without spin–orbit coupling, which would split Sb 5p and Tl 6p.", "The remaining notes are on the crystal's structure and ground state.", "In our tests on five chlorides and bromides, the gap in r²SCAN with a U was up to 1.5 eV too narrow.", "With spin–orbit coupling a gap in r²SCAN+U+rVV10 is usually too narrow, so it needn't be nearer the real one than the gap without.", "r²SCAN+U+rVV10 can choose the wrong magnetic order, or give one to a crystal that really has none."], "caution": "The crystal's structure or ground state is in some doubt; see the notes after the results.", "values": {"filled_shells": {"Tl 6s": {"electrons_per_atom": 2.0, "centre_eV": -2.9, "lower_mark_eV": -4.8, "upper_mark_eV": -0.2}, "Tl 6p": {"electrons_per_atom": 0.8, "centre_eV": null, "lower_mark_eV": null, "upper_mark_eV": -1.3}, "Mn 3d": {"electrons_per_atom": 5.2, "centre_eV": -3.01, "lower_mark_eV": -4.3, "upper_mark_eV": -1.0}, "Sb 5s": {"electrons_per_atom": 2.0, "centre_eV": -7.64, "lower_mark_eV": -11.7, "upper_mark_eV": -0.7}, "Sb 5p": {"electrons_per_atom": 1.9, "centre_eV": null, "lower_mark_eV": null, "upper_mark_eV": -3.0}, "Cl 3p": {"electrons_per_atom": 5.5, "centre_eV": -2.46, "lower_mark_eV": -4.4, "upper_mark_eV": -0.8}}, "shares_within_0.3_eV_of_the_valence_band_top_percent": {"Cl 3p": 64, "Tl 6s": 24, "Mn 3d": 8, "Sb 5s": 1, "the rest": 2}, "shares_within_0.3_eV_of_the_conduction_band_bottom_percent": {"Sb 5p": 57, "Cl 3p": 20, "Tl 6p": 6, "Mn 3d": 4, "the rest": 13}, "shares_of_the_highest_filled_state_percent": {"Cl 3p": 66, "Tl 6s": 27, "Sb 5s": 3, "Mn 3d": 2, "the rest": 1}, "shares_of_the_lowest_empty_state_percent": {"Sb 5p": 56, "Cl 3p": 16, "Tl 6p": 12, "Mn 3d": 3, "the rest": 14}}, "structure": {"cell": {"a": 13.771, "b": 7.022, "c": 7.235, "beta": 106}, "sites": [["Tl", "2a", 0, 0, 0], ["Mn", "4i", 0.2148, 0, 0.6527], ["Sb", "2d", 0, 0.5, 0.5], ["Cl", "4i", 0.188, 0, 0.3269], ["Cl", "4i", 0.3961, 0, 0.7691], ["Cl", "8j", 0.1121, 0.246, 0.7441]], "relaxed_in": "r²SCAN+U+rVV10 (U = 1.7 eV on Mn)", "starting_structure": "a calculated one from the Alexandria database"}, "ground_state": {"method": "r²SCAN+U+rVV10", "program": "our DFT code", "energy_above_hull_meV_per_atom": 136, "magnetic_order": "antiferromagnetic"}, "notes_on_the_results": {"notes": ["Part of Tl 6p lies far down, among the s bands, which pull its lower mark down to −15.2 eV, and can pull its centre too, which comes out at −5.72 eV, so neither is given as a value.", "Part of Sb 5p lies far down, among the s bands, which pull its lower mark down to −15.0 eV, and can pull its centre too, which comes out at −5.45 eV, so neither is given as a value.", "The remaining notes are on the crystal's structure and ground state.", "The crystal's relaxation moved far from the starting structure."]}, "run_times": {"this_property": ["Our DFT code, r²SCAN+U+rVV10 single point with density of states (24 atoms, 36 k-points, 336-point k-mesh for the density of states, spin-polarised): 3.7 min on 16 vCPUs (Intel Xeon)."]}}